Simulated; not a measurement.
{"formula": "Ba2W3O10", "space_group": "C2/m", "property": "orbital make-up of the electronic states", "method": {"name": "r²SCAN+U (U = 3 eV on W), with Löwdin's projections of the states", "program": "our DFT code", "known_error": "In our tests on eleven compounds of Cr to Ni, VASP's U, which acts on other orbitals than our DFT code's, gave the d states 1 to 9 points more of the valence edge, in one made the lowest empty state another band's, and moved the d states' centre up by up to 0.4 eV and the anion's p down by up to 0.6 in the five where those were compared, while another choice of orbitals often changes a share by 10 to 60% of itself."}, "notes": ["Our DFT code projects the states on free atoms' orbitals, made orthogonal by Löwdin's method, and our own script averages over energy, so counts and shares are approximate.", "A shell's centre is the mean energy of the middle 80% of its filled states, over all its element's atoms, and its marks are the means around their 10% and 90% points. Its count includes its share of the bonds, so a formally empty shell has one too.", "What a shell has below the lowest energy that is counted, as in the 2s bands of N, O and F, is left out, so its count can be short.", "Energies are from the valence-band top, and states are counted down to −12 eV, or −17 for Ba 5p. A shell may have gaps between its marks, so its centre is a mean and needn't be a level. Weight in a distant band can pull a mark far out, and the centre too.", "The U lowers the filled states of the shell that it acts on and raises the empty ones, so these figures depend on its size.", "The shares of the highest filled and the lowest empty state are means over any states that are degenerate with them. Those within 0.3 eV can differ, since a flatter band nearby can outweigh that state.", "The rest of the states lies in shells that aren't named, such as most elements' outer s, or in no orbital, as between the atoms. Most metals' empty p shells aren't projected on, so their neighbours' counts and shares take in part of that weight.", "The empty d shell of Ba is projected on for the shares, and not for the counts.", "The d shell of Ba is wide enough to take in part of the neighbours' states, so its weight in the filled states can be too high.", "These states are calculated without spin–orbit coupling, which would split Ba 5p and W 5d.", "The remaining notes are on the crystal's structure and ground state.", "The gap in r²SCAN+U may be too narrow, but a U on Mo or W can also open a gap in a crystal that is really a metal.", "The magnetic orders were compared without spin–orbit coupling, which is strong on W, and can change which is lowest.", "r²SCAN+U can choose the wrong magnetic order, or give one to a crystal that really has none.", "A U can give moments to a compound with one d electron that really has none, as it does the metal SrVO₃, and VO₂, whose ions really pair."], "caution": "The crystal's structure or ground state is in some doubt; see the notes after the results.", "values": {"filled_shells": {"Ba 5p": {"electrons_per_atom": 5.9, "centre_eV": -12.35, "lower_mark_eV": -12.6, "upper_mark_eV": -11.3}, "W 5d": {"electrons_per_atom": 3.2, "centre_eV": -5.51, "lower_mark_eV": -7.5, "upper_mark_eV": -1.5}, "O 2p": {"electrons_per_atom": 4.9, "centre_eV": -4.37, "lower_mark_eV": -6.9, "upper_mark_eV": -2.6}}, "shares_within_0.3_eV_of_the_valence_band_top_percent": {"W 5d": 60, "O 2p": 36, "Ba 5d": 1, "the rest": 2}, "shares_within_0.3_eV_of_the_conduction_band_bottom_percent": {"W 5d": 73, "O 2p": 22, "Ba 5d": 2, "the rest": 3}, "shares_of_the_highest_filled_state_percent": {"W 5d": 59, "O 2p": 38, "Ba 5d": 1, "the rest": 2}, "shares_of_the_lowest_empty_state_percent": {"W 5d": 76, "O 2p": 19, "Ba 5d": 2, "the rest": 2}}, "structure": {"cell": {"a": 18.548, "b": 6.134, "c": 7.816, "beta": 113.06}, "sites": [["Ba", "4i", 0.1084, 0, 0.7188], ["Ba", "4i", 0.2092, 0, 0.3151], ["W", "4g", 0, 0.247, 0], ["W", "4i", 0.3153, 0, 0.9794], ["W", "4i", 0.4187, 0, 0.5289], ["O", "4e", 0.25, 0.25, 0], ["O", "4h", 0, 0.2979, 0.5], ["O", "4i", 0.0227, 0, 0.1751], ["O", "4i", 0.2703, 0, 0.7314], ["O", "4i", 0.3684, 0, 0.2528], ["O", "4i", 0.473, 0, 0.7996], ["O", "8j", 0.1039, 0.2701, 0.0191], ["O", "8j", 0.143, 0.2722, 0.4763]], "relaxed_in": "r²SCAN+U (U = 3 eV on W)", "starting_structure": "a calculated one from the Alexandria database"}, "ground_state": {"method": "r²SCAN+U", "program": "our DFT code", "energy_above_hull_meV_per_atom": 41, "magnetic_order": "antiferromagnetic"}, "notes_on_the_results": {"notes": ["The highest energy at which Ba 5p holds most of the states is −12.11 eV, and the next band begins 3.70 eV above that.", "The remaining notes are on the crystal's structure and ground state.", "The electrons with a U may settle in several states, and this is the lowest that a search found in this cell.", "A U works against bonds between atoms of Mo or W, and favours moments in their place: in our tests with r²SCAN, it removed the pairs of MoO₂'s measured structure, and took the real La₂Mo₂O₇ from 9 to 67 meV per atom above the hull. Here such atoms have moments and lie near enough to bond, so those moments, the structure and any gap may be false, and the crystal may seem more stable than it is."]}, "run_times": {"this_property": ["Our DFT code, r²SCAN+U single point with density of states, 2 runs (30 atoms, 60 k-points, 560-point k-mesh for the density of states, spin-polarised): 8.0 to 8.6 min each on 16 vCPUs (AMD EPYC).", "Of these, the runs added for the analysis of the shells (methods run: r²SCAN+U) used 2.1 vCPU-hours.", "Of these, the runs added for the analysis of the band edges (methods run: r²SCAN+U) used 2.3 vCPU-hours.", "A calculation may also rest on runs that weren't added for it."]}}